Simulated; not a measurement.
{"formula": "Rb5InI6", "space_group": "C2/m", "property": "band gap", "method": {"name": "HSE06, without phonons or spin–orbit coupling, but for the values that name the coupling", "program": "dft"}, "notes": ["The change that spin–orbit coupling makes to the gap is from HSE06 made self-consistent with it.", "Coordinates of k are in the reciprocal axes of the conventional cell."], "values": {"band_gap_eV": 4.12, "gap_type": "direct", "valence_top_at": "zone-boundary point k = (0, 0, 0.5)", "conduction_bottom_at": "zone-boundary point k = (0, 0, 0.5)", "least_direct_gap_eV": 4.12, "band_gap_with_spin_orbit_eV": 4.02, "least_direct_gap_with_spin_orbit_eV": 4.02}, "structure": {"cell": {"a": 8.863, "b": 15.356, "c": 8.867, "beta": 109.48}, "sites": [["Rb", "2a", 0, 0, 0], ["Rb", "4g", 0, 0.3315, 0], ["Rb", "4h", 0, 0.1661, 0.5], ["In", "2d", 0, 0.5, 0.5], ["I", "4i", 0.2572, 0, 0.746], ["I", "8j", 0.2441, 0.3373, 0.7447]], "relaxed_in": "r²SCAN+rVV10", "starting_structure": "a calculated one from the Alexandria database"}, "ground_state": {"method": "r²SCAN+rVV10", "program": "dft", "energy_above_hull_meV_per_atom": 15, "band_gap_eV": 3.69, "band_gap_with_spin_orbit_eV": 3.6, "magnetic_order": "none"}, "notes_on_the_results": {"on_the_method": {"known_error": "In our tests on ten ionic halides to which it gave 4 to 6 eV, HSE06 was 1.1 to 2.6 eV narrower than the measured band gap."}}, "run_times": {"this_property": ["HSE06 single point with band energies, 2 runs (12 atoms): 19 s (8 k-points, bands at 1 k-point) and 41 s (12 k-points, bands at 7 k-points) on 16 vCPUs (Intel Xeon).", "HSE06+SOC single point with band energies (12 atoms, 8 k-points, bands at 1 k-point): 86 s on 32 vCPUs (Intel Xeon).", "Together these used 62 vCPU-minutes."]}}